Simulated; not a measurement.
{"formula": "Cs2LiTlBi2", "space_group": "Ibam", "property": "electric field gradients and quadrupole couplings", "method": {"name": "r²SCAN+rVV10", "program": "dft", "known_error": "In our tests on 74 crystals, 83 quadrupole couplings of various elements lay typically 10% from the measured ones, and within 25% four times in five, though small ones can be far off."}, "notes": ["The gradients are for atoms at rest. Vzz is the tensor's principal value of largest size. A coupling is the size of eQVzz/h, for the isotope's tabulated quadrupole moment Q (Stone, IAEA, INDC(NDS)-0833, 2021, and for Bi arXiv:2503.19488). The gradients are calculated with harder PAW data than usual, which can change the gradients at elements other than Bi by about a tenth.", "Spin–orbit coupling is left out, which can move the gradients at and beside Tl and Bi. In our tests it moved some heavy elements' by next to nothing, and Bi's in Bi₂Se₃ by over half."], "caution": "Some of these results are doubtful; see the notes after them.", "structure": {"cell": {"a": 7.237, "b": 17.584, "c": 7.331}, "sites": [["Cs", "8j", 0.251, 0.3299, 0], ["Li", "4a", 0, 0, 0.25], ["Tl", "4b", 0.5, 0, 0.25], ["Bi", "8j", 0.2509, 0.0947, 0]], "relaxed_in": "r²SCAN+rVV10", "starting_structure": "a calculated one from the Alexandria database"}, "values": {"sites": {"Cs": {"Vzz_1e21_V_per_m2": -2.07, "asymmetry": 0.29, "isotope": "133Cs", "quadrupole_coupling_size_MHz": 0.171, "highest_NQR_line_MHz": 0.036}, "Li": {"Vzz_1e21_V_per_m2": -0.06, "asymmetry": 0.33, "isotope": "7Li", "quadrupole_coupling_size_MHz": 0.057, "highest_NQR_line_MHz": 0.029}, "Tl": {"Vzz_1e21_V_per_m2": 7.49, "asymmetry": 0.16}, "Bi": {"Vzz_1e21_V_per_m2": -63.2, "asymmetry": 0.19, "Vzz_axis": "at 89° to its shortest bond (to Tl)", "isotope": "209Bi", "quadrupole_coupling_size_MHz": 645, "highest_NQR_line_MHz": 107}}}, "ground_state": {"method": "r²SCAN+rVV10", "program": "dft", "energy_above_hull_meV_per_atom": 12, "magnetic_order": "none"}, "notes_on_the_results": {"notes": ["By Löwdin's projections, Bi's p orbital along the axis of Vzz holds 1.49 electrons, and the two across it 1.12 each on average. These counts move charge from anions to cations, so they compare only between sites with like neighbours, and to about 0.03 electron. In our tests such counts followed large changes of a gradient, but not always those of about 10%.", "At Cs, Li and Tl, a coarser mesh of k-points may change the gradient by up to a quarter, or by 0.04 × 10²¹ V/m² where it is small.", "The remaining notes are on the crystal's structure and ground state.", "The ground state's bands, in r²SCAN+rVV10, touch or overlap only slightly, and that functional can close a real gap.", "Spin–orbit coupling takes the ground state's density of states at the Fermi level from 0.06 to 0.26 per eV per atom."]}, "run_times": {"this_property": ["r²SCAN+rVV10 single point with electric field gradients, 2 runs (12 atoms, 800 eV cutoff): 31 s (400 k-points) and 65 s (200 k-points) on 16 vCPUs.", "r²SCAN+rVV10 single point (12 atoms, 200 k-points): 9 s on 16 vCPUs (AMD EPYC).", "Together these used 28 vCPU-minutes."]}}